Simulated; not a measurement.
{"formula": "Zr2BeAs", "space_group": "P2_1/m", "property": "electric field gradients and quadrupole couplings", "method": {"name": "r²SCAN", "program": "dft", "known_error": "In our tests on 74 crystals, 83 quadrupole couplings of various elements lay typically 10% from the measured ones, and within 25% four times in five, though small ones can be far off."}, "notes": ["The gradients are for atoms at rest. Vzz is the tensor's principal value of largest size. A coupling is the size of eQVzz/h, for the isotope's tabulated quadrupole moment Q (Stone, IAEA, INDC(NDS)-0833, 2021). A site's number counts its element's sites in the structure's order."], "caution": "Some of these results are doubtful; see the notes after them.", "values": {"sites": {"Zr1": {"Vzz_1e21_V_per_m2": -2.68, "asymmetry": 0.83, "isotope": "91Zr", "quadrupole_coupling_size_MHz": 11.4, "highest_NQR_line_MHz": 3.1}, "Zr2": {"Vzz_1e21_V_per_m2": 3.38, "asymmetry": 0.38, "isotope": "91Zr", "quadrupole_coupling_size_MHz": 14.4, "highest_NQR_line_MHz": 4.2}, "Be": {"Vzz_1e21_V_per_m2": 0.29, "asymmetry": 0.91, "isotope": "9Be", "quadrupole_coupling_size_MHz": 0.372, "highest_NQR_line_MHz": 0.21}, "As": {"Vzz_1e21_V_per_m2": -2.47, "asymmetry": 0.19, "Vzz_axis": "at 87° to its shortest bond (to Be)", "isotope": "75As", "quadrupole_coupling_size_MHz": 18.6, "highest_NQR_line_MHz": 9.35}}}, "structure": {"cell": {"a": 5.29, "b": 3.63, "c": 7.545, "beta": 110.05}, "sites": [["Zr", "2e", 0.2149, 0.25, 0.4231], ["Zr", "2e", 0.7284, 0.25, 0.9301], ["Be", "2e", 0.1345, 0.25, 0.7865], ["As", "2e", 0.6466, 0.25, 0.2839]], "relaxed_in": "r²SCAN", "starting_structure": "a calculated one from the Open Quantum Materials Database"}, "ground_state": {"method": "r²SCAN", "program": "dft", "energy_above_hull_meV_per_atom": 0, "magnetic_order": "none"}, "notes_on_the_results": {"notes": ["By Löwdin's projections, As's p orbital along the axis of Vzz holds 1.25 electrons, and the two across it 1.19 each on average. These counts move charge from anions to cations, so they compare only between sites with like neighbours, and to about 0.03 electron. In our tests an imbalance of under 0.2 electron followed the gradient poorly.", "At Zr1, Zr2 and Be, a coarser mesh of k-points may change the gradient by up to a quarter, or by 0.04 × 10²¹ V/m² where it is small.", "Where the asymmetry is near 1, Vzz's sign and axis say little."]}, "run_times": {"this_property": ["r²SCAN single point with electric field gradients, 2 runs (8 atoms): 24 s (1,350 k-points) and 47 s (3,024 k-points) on 16 vCPUs (Intel Xeon).", "r²SCAN single point (8 atoms, 630 k-points): 15 s on 16 vCPUs (Intel Xeon).", "Together these used 23 vCPU-minutes."]}}